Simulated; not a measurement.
{"property": "hyperfine couplings of a paramagnetic defect, as ESR and ENDOR would see them", "host": "bixbyite Y₂O₃", "formula": "Y2O3", "defect": "Hf on a site of Y next to Si on a site of Y", "symbol": "Hf_Y–Si_Y", "charge": -1, "spin_S": "1/2", "lies_on": "site 1 of Y's 2 kinds (6 O at a mean 2.28 Å in the crystal) and site 2 of Y's 2 kinds (6 O at a mean 2.28 Å in the crystal)", "method": "Every coupling is calculated by DFT, and not measured, in the plane-wave PAW program VASP 6.6.1 (a patched build), with the tensors as in Szász, Hornos, Marsman and Gali (Phys. Rev. B 88, 075202). Each is under its method's name: the screened hybrid HSE06; DD-PBE0, an unscreened hybrid with a share of 1/ε∞ = 0.267 of exact exchange (with ε∞ from r²SCAN in our DFT code); the meta-GGA r²SCAN; or the GGA PBEsol. With less exact exchange a trapped carrier tends to spread further. The cell has 160 sites, on r²SCAN's lattice from our DFT code, with the Γ point alone, a cutoff of 400 eV and the PAW files Hf_sv, O, Si_GW and Y_sv. The starting structure and the spin came from an earlier search over sites, shapes and spins, in r²SCAN and HSE06 in our DFT code. HSE06 relaxed it at that spin, aiming at forces under 0.05 eV/Å. Each method was then made self-consistent at that one structure and spin, from HSE06's orbitals. The contact term includes VASP's perturbative term for the core's polarisation at O, which VASP finds with a GGA's potential in every method. It leaves out the frozen core's polarisation at Hf, Si and Y. No quadrupole coupling is given for Hf, as the field gradient there depends too much on the PAW file or on spin–orbit coupling. The calculation is scalar-relativistic, with no spin–orbit coupling, and so has no g shift and no orbital term. It has no vibrations either. Nuclear spins, moments and abundances are from EasySpin's table, after Stone (IAEA INDC(NDS)-0658 and 0650).", "lab_check": "For nuclei other than transition-metal guests' own, the method passed its check against 73 measured couplings of 45 centres: HSE06's median error in a coupling's size was 7%, with 65 within 30%. DD-PBE0's was 7%, r²SCAN's 10% and PBEsol's 19%. HSE06's median error in 16 measured quadrupole couplings' sizes was 8%, and 58 of 71 centres had the point group of their source's model. Signs weren't checked, and many of the measured values were read from abstracts or from others' tables. Another 8 measured centres have no finished calculation.", "known_error": "In tests in HSE06 on a few centres, the largest coupling of the atom with the most spin changed by up to 7% in a cell twice as large (5 centres, in SiC, AlN, Si₃N₄ and HfO₂), by up to 3% with a higher cutoff and finer grids (9 centres), and by under 1% when relaxed further (10). In the first two of those tests, weaker couplings changed by up to 11% and 6%. All of those were at the Γ point. For five more centres in smaller cells of InGaZnO₄, In₂O₃ and ZnO, three of them at a mean-value point, the higher cutoff and finer grids changed none by over 4%. In narrower gaps the spin reaches further, and the errors are larger: for Se⁺ in Si, in PBEsol, 512 sites on a mesh changed the nearest Si's coupling by about 20%, and a weaker one by over a factor of two. Each PAW file was tested on a few small radicals or free ions, against all-electron X2C in PySCF in the same functional, with the coupling's operator by our own code. Each isotope below has VASP's error in a for the worst test with s-like spin, and for the worst with pure p or d spin, whose a comes from polarisation alone, where there was such a test. Those errors are percentages of the all-electron HSE06 value, and a positive one lies on the side away from zero. With p or d spin, much of r²SCAN's and PBEsol's difference from HSE06 in a is this error in the core's treatment, so b and the atoms' spins compare the functionals more fairly. The field gradients weren't tested in that way. Quadrupole couplings of B, Zn, Ga, Ge and In may be somewhat off. Searching 61 defects again, with three times the random moves, found a lower state at 7 of their 183 stable charges (4%).", "definitions": "Couplings are for H = S·A·I, with the state's whole spin S, and include the sign of the isotope's magnetic moment. The isotropic part a is the contact term. The axial part b is half of the dipolar principal value of largest size, so an axial tensor has a + 2b along its axis and a − b across it. At g = 2, 28.0 MHz splits a line by 1 mT. Vzz is the electric field gradient's principal value of largest size, and η is |Vxx − Vyy|/|Vzz|. In the methods other than HSE06, b and Vzz are from the principal values whose axes lie nearest to HSE06's. An atom's spin is the net spin, in electrons, of all the space that is nearer to it than to any other atom, so a vacancy's is shared among its neighbours. The parts by angular momentum are those within its PAW sphere, which misses much of a diffuse orbital and can take in some of a neighbour's. Places are in Å from the defect's middle. They and the axes are in the Cartesian frame of the primitive cell below. A small v is a vacancy.", "structure_in_HSE06": {"in_words": "One Hf lies on a 6-fold site of Y, with 6 O at 1.96 to 2.22 Å. One Si lies between the sites, with 2 O at 1.71 to 1.73 Å. A 6-fold site of Y is empty, 3.56 Å from the Hf and 1.11 Å from the Si. Those two atoms are 4.04 Å apart.", "atoms_as_element_x_y_z_spin": ["Hf -1.88 -0.18 1.66 0.00", "Si 1.40 0.34 -0.65 0.55", "O 2.14 0.71 -2.14 0.05", "O 2.06 -1.13 -0.03 0.06", "O -0.76 1.36 1.18 0.01", "O -1.09 -1.66 0.48 0.02", "O -3.21 0.71 0.26 0.00", "O -0.53 -1.09 3.09 0.00", "O -3.30 -1.50 2.67 0.00", "O -2.90 1.24 3.04 0.00", "O -0.54 -1.71 -2.86 0.01", "O -0.95 1.54 -2.44 0.03", "Y 3.49 2.49 -1.29 0.05", "Y 3.46 -0.06 1.61 0.08"]}, "spin_on_all_atoms_by_element": {"HSE06": {"Hf": 0.0, "O": 0.29, "Si": 0.55, "Y": 0.17}, "DD-PBE0": {"Hf": 0.0, "O": 0.29, "Si": 0.55, "Y": 0.16}, "r²SCAN": {"Hf": 0.0, "O": 0.29, "Si": 0.54, "Y": 0.17}, "PBEsol": {"Hf": 0.0, "O": 0.3, "Si": 0.5, "Y": 0.2}}, "isotopes": {"²⁹Si": {"I": "1/2", "γ/2π_MHz/T": -8.465, "natural_abundance_percent": 4.6832, "tests_on_radicals": {"with s-like spin": {"all_electron_a_in_HSE06_MHz": -416, "VASP's_error_percent": {"HSE06": 1, "r²SCAN": -5, "PBEsol": 2}}, "with pure p spin": {"all_electron_a_in_HSE06_MHz": -145, "VASP's_error_percent": {"HSE06": 3, "r²SCAN": -15, "PBEsol": 8}}, "VASP's_error_in_b_in_HSE06_percent": -1}}, "¹⁷⁷Hf": {"I": "7/2", "γ/2π_MHz/T": 1.728, "Q_barn": 3.37, "natural_abundance_percent": 18.6, "tests_on_radicals": {"with pure d spin": "none", "with s-like spin": {"all_electron_a_in_HSE06_MHz": 511, "VASP's_error_percent": {"HSE06": 10, "r²SCAN": 10, "PBEsol": 12}}, "VASP's_error_in_b_in_HSE06_percent": -7}}, "¹⁷O": {"I": "5/2", "γ/2π_MHz/T": -5.774, "Q_barn": -0.0256, "natural_abundance_percent": 0.038, "tests_on_radicals": {"with s-like spin": {"all_electron_a_in_HSE06_MHz": -275, "VASP's_error_percent": {"HSE06": 3, "r²SCAN": 15, "PBEsol": 6}}, "with pure p spin": {"all_electron_a_in_HSE06_MHz": -58.8, "VASP's_error_percent": {"HSE06": 5, "r²SCAN": 69, "PBEsol": 19}}, "VASP's_error_in_b_in_HSE06_percent": 2}}, "⁸⁹Y": {"I": "1/2", "γ/2π_MHz/T": -2.095, "natural_abundance_percent": 100.0, "tests_on_radicals": {"with pure d spin": "none", "with s-like spin": {"all_electron_a_in_HSE06_MHz": -782, "VASP's_error_percent": {"HSE06": 3, "r²SCAN": 4, "PBEsol": 3}}, "VASP's_error_in_b_in_HSE06_percent": 8}}}, "about_the_shells": "No symmetry was imposed on the runs. The approximate point group has those of the crystal's operations that keep the nearby atoms within 0.07 Å (0.2 Å in a flexible network, if its bonds match), and the main spins and their couplings within 15%, in HSE06 or on a mesh if one was run. Spins and tensors are averaged over it, since the supercell and its k-point often have less symmetry than the defect. Where they split like nuclei by more than that, the group found is too low. A shell is the nuclei of one element that lie about as far from the defect's middle and whose principal values match within about 5% of the largest, by symmetry or by chance. Its values are their mean, and its place, neighbours and axis are those of one of them. Only the defect's own atoms, those with the most spin and the most strongly coupled are given, and none that lies nearly as close to the defect's image in the next cell. The values are for one frozen structure, whose spin can be gathered on fewer atoms than ESR finds. A real centre that hops or tunnels between like distortions shows their average, and one on another of the host's sites may differ.", "approximate_point_group": "C1", "shells": [{"nucleus": "²⁹Si", "count": 1, "role": "the defect's own and the one with the most spin in HSE06", "place_Å": "1.40 0.34 -0.65", "neighbours": "2 O at 1.71 to 1.73 Å", "spin_on_each_atom": {"HSE06": 0.549, "DD-PBE0": 0.551, "r²SCAN": 0.543, "PBEsol": 0.503}, "spin_in_its_sphere_in_HSE06": {"s": 0.041, "p": 0.178, "d": 0.005}, "isotropic_a_MHz": {"HSE06": -345, "DD-PBE0": -348, "r²SCAN": -400, "PBEsol": -324}, "axial_b_MHz": {"HSE06": -67.5, "DD-PBE0": -68.0, "r²SCAN": -67.6, "PBEsol": -60.1}, "principal_values_in_HSE06_MHz": [-480, -283, -272], "axis_of_b_in_HSE06": "0.89 0.33 0.31"}, {"nucleus": "¹⁷⁷Hf", "count": 1, "role": "the defect's own", "place_Å": "-1.88 -0.18 1.66", "from_the_nearest_atom_with_the_most_spin_Å": 4.04, "neighbours": "6 O at 1.96 to 2.22 Å", "spin_on_each_atom": {"HSE06": -0.001, "DD-PBE0": -0.001, "r²SCAN": -0.001, "PBEsol": 0.0}, "isotropic_a_MHz": {"HSE06": -1.33, "DD-PBE0": -1.33, "r²SCAN": -1.45, "PBEsol": -1.18}, "axial_b_MHz": {"HSE06": -0.03, "DD-PBE0": -0.03, "r²SCAN": -0.03, "PBEsol": -0.03}, "principal_values_in_HSE06_MHz": [-1.4, -1.32, -1.27]}, {"nucleus": "¹⁷O", "count": 1, "place_Å": "2.06 -1.13 -0.03", "from_the_nearest_atom_with_the_most_spin_Å": 1.73, "neighbours": "1 Si at 1.73 Å and 3 Y at 2.32 to 2.44 Å", "spin_on_each_atom": {"HSE06": 0.062, "DD-PBE0": 0.062, "r²SCAN": 0.064, "PBEsol": 0.06}, "spin_in_its_sphere_in_HSE06": {"s": 0.002, "p": 0.034}, "isotropic_a_MHz": {"HSE06": -15.6, "DD-PBE0": -15.9, "r²SCAN": -23.6, "PBEsol": -10.8}, "core's_part_of_a_in_HSE06_MHz": 6.2, "axial_b_MHz": {"HSE06": -7.52, "DD-PBE0": -7.6, "r²SCAN": -7.22, "PBEsol": -7.03}, "principal_values_in_HSE06_MHz": [-30.6, -9.63, -6.57], "axis_of_b_in_HSE06": "0.88 0.31 0.36", "quadrupole_coupling_eQVzz/h_MHz": {"HSE06": -2.31, "DD-PBE0": -2.31, "r²SCAN": -2.22, "PBEsol": -2.1}, "η_in_HSE06": 0.17}, {"nucleus": "¹⁷O", "count": 1, "place_Å": "2.14 0.71 -2.14", "from_the_nearest_atom_with_the_most_spin_Å": 1.71, "neighbours": "1 Si at 1.71 Å and 3 Y at 2.27 to 2.47 Å", "spin_on_each_atom": {"HSE06": 0.052, "DD-PBE0": 0.052, "r²SCAN": 0.052, "PBEsol": 0.05}, "spin_in_its_sphere_in_HSE06": {"s": 0.001, "p": 0.028}, "isotropic_a_MHz": {"HSE06": -10.5, "DD-PBE0": -10.7, "r²SCAN": -17.2, "PBEsol": -7.85}, "core's_part_of_a_in_HSE06_MHz": 5.12, "axial_b_MHz": {"HSE06": -7.14, "DD-PBE0": -7.23, "r²SCAN": -6.85, "PBEsol": -6.37}, "principal_values_in_HSE06_MHz": [-24.8, -4.74, -2.02], "axis_of_b_in_HSE06": "0.90 0.35 0.27", "quadrupole_coupling_eQVzz/h_MHz": {"HSE06": -1.94, "DD-PBE0": -1.95, "r²SCAN": -1.83, "PBEsol": -1.7}, "η_in_HSE06": 0.21}, {"nucleus": "¹⁷O", "count": 1, "place_Å": "-0.95 1.54 -2.44", "from_the_nearest_atom_with_the_most_spin_Å": 3.19, "neighbours": "3 Y at 2.17 to 2.23 Å", "spin_on_each_atom": {"HSE06": 0.033, "DD-PBE0": 0.033, "r²SCAN": 0.034, "PBEsol": 0.034}, "spin_in_its_sphere_in_HSE06": {"s": 0.002, "p": 0.014}, "isotropic_a_MHz": {"HSE06": -15.3, "DD-PBE0": -15.4, "r²SCAN": -17.1, "PBEsol": -14.6}, "core's_part_of_a_in_HSE06_MHz": 2.23, "axial_b_MHz": {"HSE06": -3.14, "DD-PBE0": -3.17, "r²SCAN": -3.41, "PBEsol": -2.93}, "principal_values_in_HSE06_MHz": [-21.6, -12.3, -12.0], "axis_of_b_in_HSE06": "0.55 -0.57 0.62", "quadrupole_coupling_eQVzz/h_MHz": {"HSE06": -0.95, "DD-PBE0": -0.96, "r²SCAN": -0.96, "PBEsol": -0.84}, "η_in_HSE06": 0.34}, {"nucleus": "¹⁷O", "count": 1, "place_Å": "4.64 1.36 0.26", "from_the_nearest_atom_with_the_most_spin_Å": 3.52, "neighbours": "4 Y at 2.22 to 2.30 Å", "spin_on_each_atom": {"HSE06": 0.033, "DD-PBE0": 0.033, "r²SCAN": 0.033, "PBEsol": 0.032}, "spin_in_its_sphere_in_HSE06": {"s": 0.001, "p": 0.01}, "isotropic_a_MHz": {"HSE06": -9.06, "DD-PBE0": -9.25, "r²SCAN": -10.6, "PBEsol": -7.13}, "core's_part_of_a_in_HSE06_MHz": 1.6, "axial_b_MHz": {"HSE06": -2.35, "DD-PBE0": -2.39, "r²SCAN": -2.62, "PBEsol": -2.26}, "principal_values_in_HSE06_MHz": [-13.8, -6.81, -6.62], "axis_of_b_in_HSE06": "0.97 0.19 0.16", "quadrupole_coupling_eQVzz/h_MHz": {"HSE06": -0.73, "DD-PBE0": -0.74, "r²SCAN": -0.8, "PBEsol": -0.7}, "η_in_HSE06": 0.18}, {"nucleus": "¹⁷O", "count": 1, "place_Å": "-1.09 -1.66 0.48", "from_the_nearest_atom_with_the_most_spin_Å": 3.38, "neighbours": "1 Hf at 2.05 Å and 2 Y at 2.25 to 2.26 Å", "spin_on_each_atom": {"HSE06": 0.022, "DD-PBE0": 0.022, "r²SCAN": 0.022, "PBEsol": 0.021}, "spin_in_its_sphere_in_HSE06": {"s": 0.001, "p": 0.007}, "isotropic_a_MHz": {"HSE06": -9.2, "DD-PBE0": -9.29, "r²SCAN": -10.4, "PBEsol": -8.63}, "core's_part_of_a_in_HSE06_MHz": 0.98, "axial_b_MHz": {"HSE06": -1.5, "DD-PBE0": -1.53, "r²SCAN": -1.69, "PBEsol": -1.33}, "principal_values_in_HSE06_MHz": [-12.2, -7.75, -7.65], "axis_of_b_in_HSE06": "0.49 0.74 -0.46", "quadrupole_coupling_eQVzz/h_MHz": {"HSE06": 0.98, "DD-PBE0": 0.97, "r²SCAN": 0.88, "PBEsol": 0.83}, "η_in_HSE06": 0.92}, {"nucleus": "⁸⁹Y", "count": 1, "place_Å": "3.46 -0.06 1.61", "from_the_nearest_atom_with_the_most_spin_Å": 3.08, "neighbours": "6 O at 2.25 to 2.41 Å", "spin_on_each_atom": {"HSE06": 0.08, "DD-PBE0": 0.079, "r²SCAN": 0.083, "PBEsol": 0.089}, "spin_in_its_sphere_in_HSE06": {"s": 0.003, "p": 0.009, "d": 0.059, "f": 0.004}, "isotropic_a_MHz": {"HSE06": -8.12, "DD-PBE0": -8.23, "r²SCAN": -7.08, "PBEsol": -8.47}, "axial_b_MHz": {"HSE06": -1.18, "DD-PBE0": -1.2, "r²SCAN": -1.11, "PBEsol": -1.18}, "principal_values_in_HSE06_MHz": [-10.5, -7.37, -6.52], "axis_of_b_in_HSE06": "-0.45 0.77 -0.45"}], "agreement_between_methods": {"about": "Each is against HSE06. The overlap is 1 − Σ|s − s′|/Σ(|s| + |s′|) over all atoms, and is 1 where their spins are the same. The counts and the mean are over the shells above that have a principal value of 5 MHz or more in HSE06, and the mean is of the changes' sizes, in the principal value whose axis lies nearest to that of HSE06's largest. DD-PBE0 has nearly HSE06's share of exact exchange in this host, so their agreement is little test.", "DD-PBE0": {"overlap_of_the_atoms'_spins": 1.0, "shells_with_the_same_sign_of_a": "7 of 7", "same_strongest_shell": true, "mean_change_in_the_largest_principal_value_percent": 1}, "r²SCAN": {"overlap_of_the_atoms'_spins": 0.99, "shells_with_the_same_sign_of_a": "7 of 7", "same_strongest_shell": true, "mean_change_in_the_largest_principal_value_percent": 16}, "PBEsol": {"overlap_of_the_atoms'_spins": 0.95, "shells_with_the_same_sign_of_a": "7 of 7", "same_strongest_shell": true, "mean_change_in_the_largest_principal_value_percent": 11}}, "host_crystal": {"space_group": "Ia-3", "primitive_cell_Å": ["5.3045 5.3045 5.3045", "5.3045 -5.3045 -5.3045", "-5.3045 5.3045 -5.3045"], "supercell_matrix": [[-1, 1, 0], [0, -1, 1], [1, 2, 1]], "nearest_image_Å": 15}, "run_times": ["a rough start in PBEsol or PBEsol+U, an HSE06 relaxation, and the couplings in HSE06 and then in the three other methods, in VASP (160 atoms): 7,002 s on 32 vCPUs (AMD EPYC)."]}